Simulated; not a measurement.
{"formula": "Cu2NiF5", "space_group": "Cmcm", "property": "orbital make-up of the electronic states", "method": {"name": "r²SCAN+U (U = 3 eV on Cu and 2.4 eV on Ni), with Löwdin's projections of the states", "program": "our DFT code", "known_error": "In our tests on eleven compounds of Cr to Ni, VASP's U, which acts on other orbitals than our DFT code's, gave the d states 1 to 9 points more of the valence edge, in one made the lowest empty state another band's, and moved the d states' centre up by up to 0.4 eV and the anion's p down by up to 0.6 in the five where those were compared, while another choice of orbitals often changes a share by 10 to 60% of itself."}, "notes": ["Our DFT code projects the states on free atoms' orbitals, made orthogonal by Löwdin's method, and our own script averages over energy, so counts and shares are approximate.", "A shell's centre is the mean energy of the middle 80% of its filled states, over all its element's atoms, and its marks are the means around their 10% and 90% points. Its count includes its share of the bonds, so a formally empty shell has one too.", "What a shell has below the lowest energy that is counted, as in the 2s bands of N, O and F, is left out, so its count can be short.", "Energies are from the Fermi level, and states are counted down to −12 eV. A shell may have gaps between its marks, so its centre is a mean and needn't be a level. Weight in a distant band can pull a mark far out, and the centre too.", "The U lowers the filled states of the shell that it acts on and raises the empty ones, so these figures depend on its size.", "Densities of states are of both spins, and are converged to about 5%, except beside narrow peaks and in dips. Those at the Fermi level are averaged over about 0.1 eV, so beside a steep edge they take in its tail.", "The rest of the states lies in shells that aren't named, such as most elements' outer s, or in no orbital, as between the atoms. Most metals' empty p shells aren't projected on, so their neighbours' counts and shares take in part of that weight.", "The remaining notes are on the crystal's structure and ground state.", "r²SCAN+U can choose the wrong magnetic order, or give one to a crystal that really has none."], "caution": "The crystal's structure or ground state is in some doubt; see the notes after the results.", "structure": {"cell": {"a": 3.996, "b": 10.244, "c": 10.014}, "sites": [["Cu", "8f", 0, 0.1356, 0.0771], ["Ni", "4c", 0, 0.7955, 0.25], ["F", "4c", 0, 0.2526, 0.25], ["F", "8f", 0, 0.0721, 0.6114], ["F", "8f", 0, 0.3369, 0.5967]], "relaxed_in": "r²SCAN+U (U = 3 eV on Cu and 2.4 eV on Ni)", "starting_structure": "a calculated one from the Alexandria database"}, "values": {"filled_shells": {"Cu 3d": {"electrons_per_atom": 9.5, "centre_eV": -2.89, "lower_mark_eV": -5.4, "upper_mark_eV": -1.7}, "Ni 3d": {"electrons_per_atom": 8.1, "centre_eV": -4.37, "lower_mark_eV": -7.5, "upper_mark_eV": -3.0}, "F 2p": {"electrons_per_atom": 5.7, "centre_eV": -5.89, "lower_mark_eV": -7.8, "upper_mark_eV": -3.2}}, "states_at_the_fermi_level_per_eV_per_atom": 0.32, "mean_states_per_eV_per_atom_in_ranges_from_the_fermi_level": {"−1.5 to 0 eV": 0.083, "−0.3 to 0 eV": 0.32, "0 to 0.3 eV": 0.32, "0 to 1.5 eV": 0.083}, "shares_at_the_fermi_level_percent": {"Cu 3d": 84, "F 2p": 13, "Ni 3d": 1, "the rest": 3}, "states_at_the_fermi_level_per_eV_per_atom_of_its_element": {"Cu 3d": 1.09, "Ni 3d": 0.019, "F 2p": 0.068}}, "ground_state": {"method": "r²SCAN+U", "program": "our DFT code", "energy_above_hull_meV_per_atom": 130, "magnetic_order": "ferromagnetic", "kind_of_order_is_decided_in_this_method": false}, "notes_on_the_results": {"notes": ["Within 1.5 eV of the Fermi level the density of states, per eV and atom and averaged over about 0.1 eV, is highest (0.37) at +0.10 eV. It stays above half of that from −0.38 to +0.38 eV. Unaveraged, it is under 0.002, as in a gap or a very light band, from about −1.73 to −0.43 eV.", "The remaining notes are on the crystal's structure and ground state.", "The lowest calculated mixture of competing phases rests on the fitted energy of Cu, with which that metal's compounds are usually off by 0.1 eV for each of its atoms, and seldom by over 0.3. Alloys and other metal-rich compounds of Cu are left out in r²SCAN+U, and one of them might lower the mixture.", "The magnetic order is undecided, since the lowest states are too close to rank with confidence.", "The electrons with a U may settle in several states, and this is the lowest that a search found in this cell.", "The crystal comes out as a metal with its U, which suits insulators: a U favours moments, and an order of charges or orbitals that would open a gap can be missed."]}, "run_times": {"this_property": ["Our DFT code, r²SCAN+U single point with density of states (16 atoms, 400 k-points, 2,268-point k-mesh for the density of states, spin-polarised): 1.7 min on 16 vCPUs (AMD EPYC)."]}}